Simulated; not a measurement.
{"formula": "FrNa2SbS4", "space_group": "I-42m", "property": "electric field gradients and quadrupole couplings", "method": {"name": "r²SCAN+rVV10", "program": "dft", "known_error": "In our tests on 74 crystals, 83 quadrupole couplings of various elements lay typically 10% from the measured ones, and within 25% four times in five, though small ones can be far off."}, "notes": ["The gradients are for atoms at rest. Vzz is the tensor's principal value of largest size. A coupling is the size of eQVzz/h, for the isotope's tabulated quadrupole moment Q (Stone, IAEA, INDC(NDS)-0833, 2021).", "Spin–orbit coupling is left out, which can move the gradients at and beside Sb. In our tests it moved some heavy elements' by next to nothing, and Bi's in Bi₂Se₃ by over half.", "We haven't compared a gradient at Fr with measurement, so the known error doesn't cover it.", "The remaining notes are on the crystal's structure and ground state.", "Nearly all the compounds of Fr from which the hull is built are copies of like elements' compounds, so a missing competing phase is likelier than usual.", "The gap in r²SCAN+rVV10 is typically 20 to 30% too narrow, by our tests."], "values": {"sites": {"Fr": {"Vzz_1e21_V_per_m2": -5.54, "asymmetry": 0.0}, "Na": {"Vzz_1e21_V_per_m2": 1.23, "asymmetry": 0.0, "isotope": "23Na", "quadrupole_coupling_size_MHz": 3.09, "highest_NQR_line_MHz": 1.54}, "Sb": {"Vzz_1e21_V_per_m2": -0.41, "asymmetry": 0.0, "Vzz_axis": "along c", "isotope": "121Sb", "quadrupole_coupling_size_MHz": 5.34, "highest_NQR_line_MHz": 1.6}, "S": {"Vzz_1e21_V_per_m2": 19.3, "asymmetry": 0.12, "isotope": "33S", "quadrupole_coupling_size_MHz": 32.3, "highest_NQR_line_MHz": 16.2}}}, "structure": {"cell": {"a": 7.339, "c": 8.926}, "sites": [["Fr", "2a", 0, 0, 0], ["Na", "4d", 0, 0.5, 0.25], ["Sb", "2b", 0, 0, 0.5], ["S", "8i", 0.1858, 0.1858, 0.3511]], "relaxed_in": "r²SCAN+rVV10", "starting_structure": "a guess, made by putting other elements into another crystal's structure, with its cell estimated from like compounds, by learned potentials and a fit to DFT's volumes"}, "ground_state": {"method": "r²SCAN+rVV10", "program": "dft", "energy_above_hull_meV_per_atom": 12, "magnetic_order": "none"}, "notes_on_the_results": {"notes": ["By Löwdin's projections, Sb's p orbital along the axis of Vzz holds 0.83 electrons, and the two across it 0.82 each on average. These counts move charge from anions to cations, so they compare only between sites with like neighbours, and to about 0.03 electron. In our tests an imbalance of under 0.2 electron followed the gradient poorly."]}, "run_times": {"this_property": ["r²SCAN+rVV10 single point with electric field gradients (8 atoms, 192 k-points): 13 s on 4 vCPUs (AMD EPYC).", "r²SCAN+rVV10 single point (8 atoms, 192 k-points): 16 s on 4 vCPUs (AMD EPYC).", "Together these used 1.9 vCPU-minutes."]}}